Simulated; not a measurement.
{"material": "amorphous SiO₂/largely crystalline HfO₂ with an oxide layer of 75% Al and 25% W", "family": "dipole layers between amorphous silica and largely crystalline hafnia", "design": {"dopant": "W", "codopant": "Al", "share": 75}, "added_cations_1e14_per_cm2": {"Al": 5.44, "W": 1.81}, "method": "Learned potentials made this structure. NEP89 quenched the two films, and PET-MAD relaxed them, and then, with every mass set to 25 u, melted the middle of the stack at 5000 K, held it at 3200 K for 4.5 ps, cooled it to 1400 K in 9 ps and then to 100 K, and relaxed it. r²SCAN at 500 eV (PAW, Γ point, dipole correction) then relaxed it for up to 12 steps, towards 0.12 eV/Å. Atoms tagged 0 stayed where the potentials put them, and those tagged 2 moved as one body. The undoped stacks' and crystalline oxides' values were calculated beforehand in the DFT code, with the same PAW files. A threshold shift is the vacuum step of a blank, which is the same stack with a layer of HfO₂, less this stack's.", "check_against_measurements": "This method missed its check: for six elements, differences between mean shifts were 0.32 V off, where 0.25 was allowed and predicting no change gives 0.44. That supports a large change's direction, and not its size. The other quantities are unchecked. Measured with Al alone, in other stacks: +40 mV for each 10¹⁴/cm² (Suarez-Segovia et al., IEEE Electron Device Letters), and +0.12 V for 0.56 nm of its oxide (Zheng et al., IEEE Transactions on Electron Devices, 2022). No measured shift was compared for W.", "limits": "There is no silicon channel, gate metal or fixed charge, and the layer was put at the interface by hand. The potentials have no explicit long-range electrostatics. PET-MAD's energies favour large dipoles more than r²SCAN's do, so it probably exaggerates differences between layers. The slab's free faces can set its gap. The melt's height is fixed by an assumed volume for each oxide, which the added thickness mostly repeats.", "note": "This is one small glass. Its step scatters from glass to glass by 0.6 to 1.2 V, depending on the layer, so only the mean of many is a prediction. A state's shares are as the DFT code divides it among the atoms, and another division would give other shares.", "zero_of_the_shifts": "The blank only adds HfO₂ to HfO₂, which should shift nothing, yet its vacuum step lies 0.26 ± 0.05 V from that of the stack with no layer, for an unknown cause. So the zero of these shifts is unsure by about that much, and those from the blank were mostly more negative than the measured ones.", "threshold_shift_of_all_cells_V": {"mean": 0.065, "standard_error": 0.077, "cells": 125, "mean_from_the_stack_with_no_layer": 0.329}, "r2SCAN": {"vacuum_step_hafnia_less_silica_eV": -3.97, "slab_gap_eV": 0.604, "highest_filled_state_shares": {"Si": 0.05, "O": 0.95, "Hf": 0.0, "Al": 0.0, "W": 0.0}, "lowest_empty_state_shares": {"Si": 0.0, "O": 0.39, "Hf": 0.05, "Al": 0.01, "W": 0.54}, "threshold_shift_V": 1.948, "largest_force_left_eV_per_angstrom": 0.316, "dopants": {"Al": {"effective_coordination_number": 4.32, "oxygen_bond_angstrom": 1.821, "share_of_its_oxygens_on_Si": 0.24, "share_of_its_oxygens_on_Hf": 0.71}, "W": {"effective_coordination_number": 4.55, "oxygen_bond_angstrom": 1.839, "share_of_its_oxygens_on_Si": 0.3, "share_of_its_oxygens_on_Hf": 0.4}}, "Si_O_Si_bridges": 42, "oxygens_on_one_Si": 13, "O_O_bonds": 0}, "structure_from_the_learned_potentials": {"cell_angstrom": [10.5, 10.5, 29.0], "elements": "Si O Si O Si O Si Si O O O Si O Si O O O Si O O O O Si O Si O O O O Si O O O O O O Si Si Si Si Si O O O O O Si O O O O O O O O O Si O O O Si Si O O O Si O Si O O Si Si O O Hf Hf O O Hf O Hf O O O O Hf Hf O Hf O Hf O O Hf O O O O O Hf O Hf O O O O Hf O O O O Hf O O Hf O O Hf Hf O O Hf O Hf Hf O Hf O O O Hf O O O Hf O O O O O O Hf Hf O Al O O Al O O O Al O O O O W O O O O Al Al O Al O W", "tags": "01010000111111011111110110011001001011101000011110000010000101001101001012122112212112211222111221112121111122121111221112221212122122122212122211111111111111111111111", "positions_angstrom": [[3.743, 9.258, 7.289], [4.92, 2.917, 11.167], [0.996, 9.025, 6.448], [4.66, 0.31, 11.282], [5.669, 6.847, 7.455], [3.729, 0.395, 7.503], [1.188, 6.043, 6.128], [9.689, 3.949, 5.897], [9.385, 9.146, 12.375], [9.397, 10.435, 14.735], [7.115, 1.447, 11.618], [8.75, 1.312, 9.322], [2.124, 6.902, 9.97], [1.933, 5.38, 10.38], [6.398, 7.084, 8.88], [7.152, 9.714, 13.68], [5.406, 1.611, 13.487], [7.31, 5.483, 12.582], [0.447, 4.784, 9.942], [9.251, 0.224, 10.377], [6.156, 5.947, 13.573], [2.739, 1.776, 10.4], [3.985, 4.706, 6.25], [9.256, 2.77, 12.882], [3.005, 0.366, 11.214], [5.349, 4.508, 5.324], [6.988, 3.467, 7.158], [8.81, 2.718, 10.195], [2.518, 0.38, 12.818], [10.188, 5.199, 8.562], [9.614, 4.097, 7.524], [0.225, 8.349, 10.323], [8.946, 6.193, 8.847], [3.477, 3.138, 6.488], [2.065, 5.192, 12.01], [4.702, 2.614, 8.57], [5.505, 1.569, 11.87], [8.696, 9.297, 13.804], [3.83, 2.926, 9.951], [4.295, 1.884, 7.185], [8.118, 2.707, 11.644], [2.595, 9.152, 6.14], [4.532, 5.652, 7.5], [8.241, 4.316, 5.191], [0.747, 9.041, 8.058], [3.072, 4.346, 9.803], [1.96, 5.386, 13.578], [8.162, 8.486, 10.042], [8.884, 7.852, 14.551], [8.18, 1.117, 6.153], [0.695, 7.567, 5.781], [9.844, 1.242, 8.163], [0.072, 10.287, 5.959], [0.232, 5.026, 5.311], [2.201, 9.695, 10.548], [2.716, 5.594, 5.724], [6.854, 4.629, 6.006], [5.634, 1.477, 6.373], [7.288, 1.22, 8.564], [7.207, 3.974, 12.036], [9.772, 1.103, 6.511], [9.447, 9.166, 10.76], [5.046, 8.304, 6.952], [3.22, 8.6, 8.682], [7.597, 6.34, 11.258], [7.786, 6.967, 9.722], [6.85, 6.189, 6.516], [1.7, 8.5, 9.465], [0.929, 5.877, 7.739], [10.278, 2.436, 5.713], [3.02, 10.059, 14.125], [7.044, 1.832, 7.068], [9.522, 6.579, 18.132], [3.044, 3.069, 21.796], [5.37, 1.249, 18.159], [1.795, 6.561, 23.382], [5.898, 4.816, 23.806], [10.305, 8.637, 16.8], [2.92, 10.092, 19.648], [0.648, 4.812, 23.809], [1.795, 3.063, 23.382], [4.325, 1.225, 20.151], [8.293, 3.063, 21.796], [9.576, 3.098, 18.111], [6.902, 0.987, 19.512], [9.707, 8.311, 22.278], [7.045, 3.064, 23.383], [3.259, 0.749, 17.977], [0.454, 1.535, 18.636], [0.651, 8.312, 23.802], [4.457, 8.315, 22.278], [5.572, 10.065, 21.993], [4.0, 4.82, 20.158], [0.244, 4.922, 18.11], [0.873, 9.908, 19.197], [0.65, 1.314, 23.805], [8.292, 6.566, 21.796], [9.456, 1.384, 20.124], [1.49, 6.355, 19.39], [5.493, 4.793, 18.12], [3.091, 4.817, 23.754], [8.12, 6.613, 19.578], [0.321, 6.56, 21.993], [1.445, 6.456, 16.892], [3.755, 8.261, 20.186], [2.516, 8.75, 17.711], [8.31, 10.138, 19.63], [9.523, 8.276, 20.09], [0.323, 3.064, 21.992], [3.042, 10.063, 21.794], [5.449, 4.846, 16.207], [9.708, 4.812, 22.279], [1.778, 1.445, 20.122], [7.004, 2.987, 17.954], [5.712, 0.082, 14.627], [8.972, 0.519, 17.635], [8.342, 1.317, 23.754], [1.794, 10.062, 23.379], [0.572, 8.014, 18.562], [8.871, 2.672, 15.494], [6.788, 6.495, 17.886], [9.708, 1.314, 22.278], [5.9, 1.314, 23.808], [7.044, 6.564, 23.381], [8.178, 3.199, 19.658], [3.092, 8.314, 23.753], [3.113, 2.93, 19.727], [3.092, 1.315, 23.747], [6.993, 8.85, 16.294], [8.339, 4.815, 23.751], [4.457, 4.815, 22.279], [9.537, 4.805, 20.017], [8.343, 8.314, 23.754], [8.292, 10.065, 21.797], [10.328, 6.983, 15.495], [5.571, 3.064, 21.994], [3.042, 6.564, 21.796], [5.9, 8.316, 23.805], [4.396, 9.262, 13.838], [0.319, 10.063, 21.992], [7.166, 8.493, 19.135], [4.46, 1.314, 22.277], [7.046, 10.064, 23.383], [5.571, 6.566, 21.991], [2.484, 10.351, 16.586], [4.451, 3.059, 18.22], [3.658, 0.529, 15.391], [10.041, 10.288, 16.287], [1.001, 6.606, 14.009], [4.672, 7.432, 16.086], [4.061, 6.409, 18.27], [3.221, 6.51, 19.93], [9.951, 4.997, 16.001], [5.126, 9.603, 18.081], [3.34, 5.473, 14.384], [0.955, 4.011, 14.058], [5.96, 8.129, 17.427], [6.96, 4.852, 19.743], [0.926, 0.772, 16.785], [1.926, 9.348, 15.106], [8.703, 5.213, 13.632], [7.984, 1.939, 16.855], [3.076, 7.19, 16.996], [6.463, 1.049, 16.407], [4.982, 5.836, 14.858], [1.568, 3.426, 18.497], [9.661, 3.839, 14.349]]}, "structure_after_r2SCAN": {"cell_angstrom": [10.5, 10.5, 29.0], "elements": "Si O Si O Si O Si Si O O O Si O Si O O O Si O O O O Si O Si O O O O Si O O O O O O Si Si Si Si Si O O O O O Si O O O O O O O O O Si O O O Si Si O O O Si O Si O O Si Si O O Hf Hf O O Hf O Hf O O O O Hf Hf O Hf O Hf O O Hf O O O O O Hf O Hf O O O O Hf O O O O Hf O O Hf O O Hf Hf O O Hf O Hf Hf O Hf O O O Hf O O O Hf O O O O O O Hf Hf O Al O O Al O O O Al O O O O W O O O O Al Al O Al O W", "tags": "01010000111111011111110110011001001011101000011110000010000101001101001012122112212112211222111221112121111122121111221112221212122122122212122211111111111111111111111", "positions_angstrom": [[3.743, 9.258, 7.289], [4.731, 3.096, 11.146], [0.996, 9.025, 6.448], [4.48, 0.505, 11.098], [5.669, 6.847, 7.455], [3.729, 0.395, 7.503], [1.188, 6.043, 6.128], [9.689, 3.949, 5.897], [9.104, 9.085, 12.234], [8.666, 10.465, 14.466], [6.947, 1.643, 11.463], [8.741, 1.361, 9.286], [2.055, 7.012, 10.014], [1.895, 5.493, 10.369], [6.398, 7.084, 8.88], [6.603, 9.532, 13.177], [5.234, 1.652, 13.343], [7.099, 5.657, 12.379], [0.429, 4.834, 9.976], [9.214, 0.36, 10.444], [5.803, 6.074, 13.225], [2.581, 2.001, 10.16], [3.985, 4.706, 6.25], [9.068, 2.954, 12.607], [2.832, 0.613, 10.976], [5.349, 4.508, 5.324], [6.988, 3.467, 7.158], [8.735, 2.848, 10.008], [2.254, 0.729, 12.536], [10.188, 5.199, 8.562], [9.614, 4.097, 7.524], [0.225, 8.474, 10.369], [8.946, 6.193, 8.847], [3.477, 3.138, 6.488], [2.045, 5.35, 12.042], [4.702, 2.614, 8.57], [5.342, 1.717, 11.728], [8.153, 9.256, 13.483], [3.754, 3.093, 9.834], [4.295, 1.884, 7.185], [7.932, 2.905, 11.376], [2.595, 9.152, 6.14], [4.532, 5.652, 7.5], [8.241, 4.316, 5.191], [0.747, 9.041, 8.058], [3.06, 4.541, 9.744], [1.558, 5.588, 13.522], [8.219, 8.63, 9.724], [8.252, 7.842, 14.301], [8.18, 1.117, 6.153], [0.695, 7.567, 5.781], [9.844, 1.242, 8.163], [0.072, 10.287, 5.959], [0.232, 5.026, 5.311], [2.112, 9.886, 10.364], [2.716, 5.594, 5.724], [6.854, 4.629, 6.006], [5.634, 1.477, 6.373], [7.288, 1.22, 8.564], [7.052, 4.207, 11.686], [9.772, 1.103, 6.511], [9.398, 9.258, 10.65], [5.046, 8.304, 6.952], [3.22, 8.6, 8.682], [7.642, 6.637, 11.238], [7.822, 7.08, 9.629], [6.85, 6.189, 6.516], [1.675, 8.574, 9.425], [0.929, 5.877, 7.739], [10.278, 2.436, 5.713], [2.58, 10.209, 13.736], [7.044, 1.832, 7.068], [9.076, 6.619, 17.68], [2.644, 3.083, 21.338], [4.974, 1.321, 17.708], [1.395, 6.574, 22.925], [5.498, 4.829, 23.348], [9.854, 8.666, 16.391], [2.614, 10.089, 19.183], [0.249, 4.825, 23.351], [1.396, 3.077, 22.925], [3.966, 1.267, 19.703], [7.894, 3.076, 21.339], [9.217, 3.09, 17.807], [6.556, 1.104, 19.082], [9.307, 8.325, 21.82], [6.646, 3.077, 22.925], [2.804, 0.82, 17.562], [0.104, 1.542, 18.235], [0.251, 8.325, 23.345], [4.058, 8.329, 21.82], [5.173, 10.078, 21.535], [3.629, 4.844, 19.714], [-0.16, 4.932, 17.805], [0.613, 9.884, 18.753], [0.251, 1.327, 23.348], [7.892, 6.58, 21.338], [9.101, 1.34, 19.713], [1.06, 6.35, 19.015], [5.084, 4.842, 17.639], [2.692, 4.83, 23.297], [7.718, 6.631, 19.146], [-0.079, 6.573, 21.535], [0.91, 6.489, 16.538], [3.4, 8.212, 19.695], [2.142, 8.692, 17.11], [7.914, 10.164, 19.187], [9.13, 8.328, 19.625], [-0.077, 3.077, 21.534], [2.642, 10.076, 21.337], [5.113, 4.927, 15.739], [9.308, 4.825, 21.822], [1.417, 1.455, 19.724], [6.628, 2.977, 17.431], [5.296, -0.038, 14.258], [8.572, 0.501, 17.244], [7.943, 1.33, 23.296], [1.394, 10.075, 22.922], [0.245, 8.016, 18.083], [8.615, 2.584, 15.173], [6.321, 6.595, 17.52], [9.308, 1.328, 21.821], [5.5, 1.327, 23.35], [6.644, 6.578, 22.924], [7.736, 3.153, 19.185], [2.693, 8.327, 23.295], [2.724, 2.941, 19.27], [2.692, 1.329, 23.29], [6.621, 9.009, 16.039], [7.94, 4.828, 23.293], [4.058, 4.828, 21.821], [9.116, 4.866, 19.612], [7.943, 8.328, 23.297], [7.892, 10.079, 21.339], [9.64, 6.929, 15.268], [5.172, 3.078, 21.536], [2.643, 6.578, 21.338], [5.501, 8.33, 23.348], [3.866, 9.281, 13.422], [-0.081, 10.076, 21.535], [6.705, 8.546, 18.821], [4.06, 1.327, 21.819], [6.646, 10.078, 22.926], [5.172, 6.579, 21.534], [2.057, 10.359, 16.171], [4.057, 3.105, 17.753], [3.323, 0.505, 15.076], [9.645, 10.305, 15.845], [0.417, 6.671, 13.816], [4.404, 7.576, 15.719], [3.52, 6.285, 17.701], [2.808, 6.487, 19.426], [9.51, 4.911, 15.825], [4.647, 9.701, 17.803], [2.836, 6.016, 14.527], [0.72, 4.131, 13.966], [5.536, 8.26, 17.109], [6.574, 4.839, 19.24], [0.497, 0.797, 16.385], [1.371, 9.596, 14.626], [8.337, 5.254, 13.588], [7.567, 1.838, 16.38], [2.623, 7.05, 16.306], [6.043, 0.989, 16.01], [4.671, 6.087, 14.531], [1.19, 3.436, 18.077], [9.394, 3.864, 14.158]]}, "run_times": ["melt and quench of 2 cells with the learned potential PET-MAD, 64 runs (167 atoms): 2,477 to 5,431 s each on 4 vCPUs (AMD EPYC, Intel Xeon).", "r²SCAN relaxation, 128 runs (167 atoms): 90 to 1,024 s each on 16 vCPUs (AMD EPYC, Intel Xeon).", "HSE06 single point, 4 runs (167 atoms): 403 to 511 s each on 16 vCPUs (AMD EPYC)."]}